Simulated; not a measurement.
{"formula": "C17H13NOS2", "space_group": "P-1", "property": "orbital make-up of the electronic states", "method": {"name": "r²SCAN+rVV10, with Löwdin's projections of the states", "program": "our DFT code", "known_error": "In our tests on 61 crystals, our DFT code and VASP agreed within 0.05 eV on a centre and 1 point on a share nine times in ten, but another choice of orbitals often changes a share by 10 to 60% of itself, and typically moves a centre by 0.1 eV, or by 0.3 for an early metal's d and 0.7 for a metal's p."}, "notes": ["Our DFT code projects the states on free atoms' orbitals, made orthogonal by Löwdin's method, and our own script averages over energy, so counts and shares are approximate.", "A shell's centre is the mean energy of the middle 80% of its filled states, over all its element's atoms, and its marks are the means around their 10% and 90% points. Its count includes its share of the bonds, so a formally empty shell has one too.", "Energies are from the valence-band top, and states are counted down to −12 eV. A shell may have gaps between its marks, so its centre is a mean and needn't be a level. Weight in a distant band can pull a mark far out, and the centre too.", "The shares of the highest filled and the lowest empty state are means over any states that are degenerate with them. Those within 0.3 eV can differ, since a flatter band nearby can outweigh that state.", "The rest of the states lies in shells that aren't named, such as most elements' outer s, or in no orbital, as between the atoms."], "caution": "Some of these results are doubtful; see the notes after them.", "structure": {"cell": {"a": 6.054, "b": 10.504, "c": 11.524, "alpha": 83.89, "beta": 77.44, "gamma": 74.29}, "sites": [["C", "2i", -0.0061, 0.3665, 0.1467], ["C", "2i", 0.0664, 0.7426, 0.0137], ["C", "2i", 0.0698, 0.2447, 0.4107], ["C", "2i", 0.0952, 0.5792, 0.7315], ["C", "2i", 0.1411, 0.696, 0.8995], ["C", "2i", 0.1451, 0.2725, 0.9177], ["C", "2i", 0.2049, 0.3826, 0.0772], ["C", "2i", 0.2091, 0.4366, 0.3766], ["C", "2i", 0.2348, 0.217, 0.4927], ["C", "2i", 0.2589, 0.1075, 0.567], ["C", "2i", 0.2802, 0.3355, 0.9633], ["C", "2i", 0.2895, 0.913, 0.2478], ["C", "2i", 0.3449, 0.0068, 0.1596], ["C", "2i", 0.3524, 0.971, 0.7439], ["C", "2i", 0.4023, 0.0688, 0.6562], ["C", "2i", 0.4136, 0.8755, 0.3391], ["C", "2i", 0.4763, 0.9352, 0.8353], ["H", "2i", 0.123, 0.4718, 0.7364], ["H", "2i", 0.1728, 0.7907, 0.0495], ["H", "2i", 0.1496, 0.0426, 0.5602], ["H", "2i", 0.1469, 0.8694, 0.2464], ["H", "2i", 0.2037, 0.2363, 0.8288], ["H", "2i", 0.2593, 0.6039, 0.6904], ["H", "2i", 0.2149, 0.9247, 0.739], ["H", "2i", 0.306, 0.7071, 0.8452], ["H", "2i", 0.2478, 0.0369, 0.0882], ["H", "2i", 0.308, 0.4342, 0.1116], ["H", "2i", 0.3601, 0.8059, 0.4086], ["H", "2i", 0.4431, 0.3498, 0.9089], ["H", "2i", 0.4358, 0.8613, 0.9036], ["O", "2i", 0.0522, 0.8246, 0.6042], ["N", "2i", 0.0662, 0.3683, 0.3501], ["S", "2i", 0.242, 0.5829, 0.3205], ["S", "2i", 0.3661, 0.3477, 0.482]], "relaxed_in": "r²SCAN+rVV10", "starting_structure": "a measured one from the Crystallography Open Database"}, "values": {"filled_shells": {"C 2p": {"electrons_per_atom": 2.8, "centre_eV": -4.92, "lower_mark_eV": -9.5, "upper_mark_eV": -1.2}, "H 1s": {"electrons_per_atom": 0.7, "centre_eV": -5.73, "lower_mark_eV": -9.6, "upper_mark_eV": -3.1}, "O 2p": {"electrons_per_atom": 4.6, "centre_eV": -3.78, "lower_mark_eV": -6.9, "upper_mark_eV": -1.3}, "N 2p": {"electrons_per_atom": 3.1, "centre_eV": -6.19, "lower_mark_eV": -11.0, "upper_mark_eV": -1.3}, "S 3p": {"electrons_per_atom": 4.0, "centre_eV": -2.57, "lower_mark_eV": -6.7, "upper_mark_eV": -0.3}}, "shares_within_0.3_eV_of_the_valence_band_top_percent": {"S 3p": 51, "C 2p": 43, "O 2p": 4, "N 2p": 1, "the rest": 1}, "shares_within_0.3_eV_of_the_conduction_band_bottom_percent": {"C 2p": 74, "S 3p": 12, "O 2p": 10, "the rest": 3}, "shares_of_the_highest_filled_state_percent": {"C 2p": 66, "S 3p": 29, "O 2p": 4, "the rest": 1}, "shares_of_the_lowest_empty_state_percent": {"C 2p": 75, "S 3p": 12, "O 2p": 10, "the rest": 3}}, "ground_state": {"method": "r²SCAN+rVV10", "program": "our DFT code", "energy_above_hull_meV_per_atom": 191, "magnetic_order": "none"}, "notes_on_the_results": {"notes": ["What a shell has below the lowest energy that is counted, as in the 2s bands of N, O and F, is left out, so its count can be short. That limit may run through a band here, so the marks and centres of N 2p may depend on it.", "The remaining notes are on the crystal's structure and ground state.", "Its volume ends 7% smaller than in the measured structure from which it began. The calculation leaves out thermal and zero-point expansion.", "In our tests on crystals of molecules, so narrow a gap in r²SCAN+rVV10 was typically 25 to 40% narrower than HSE06's, which may itself be too narrow."]}, "run_times": {"this_property": ["Our DFT code, r²SCAN+rVV10 single point with density of states (68 atoms, 45 k-points, 300-point k-mesh for the density of states): 5.1 min on 16 vCPUs (Intel Xeon)."]}}